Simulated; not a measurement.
{"formula": "La2ScPd3Ga4", "space_group": "P-4m2", "property": "plasma frequency and Fermi velocity", "method": {"name": "r²SCAN", "program": "The DFT code and BoltzTraP2 26.3.1", "known_error": "In our tests on 28 metals, its plasma frequencies missed the measured ones by 13% in the median and were mostly too high, most of all in the magnets Fe and FeSn, at 1.7 and 2.6 times the measured."}, "notes": ["BoltzTraP2 interpolated the bands from 105 irreducible k-points. The sums over the Fermi surface are at 300 K, without spin–orbit coupling. The plasma frequency is Drude's, unscreened. All electrons are taken to have one mean free path λ, which isn't calculated. Correlations that make electrons heavier are left out."], "values": {"plasma_frequency_eV": 3.8, "rms_fermi_velocity_1e5_m_per_s": 4.01, "resistivity_times_mean_free_path_1e-16_ohm_m2": 15.2, "lowest_plasma_frequency_eV": 1.83, "highest_plasma_frequency_eV": 4.47, "resistivity_times_mean_free_path_along_best_axis_1e-16_ohm_m2": 11.1, "resistivity_times_mean_free_path_along_worst_axis_1e-16_ohm_m2": 60.0}, "structure": {"cell": {"a": 4.272, "c": 11.277}, "sites": [["La", "2g", 0, 0.5, 0.2646], ["Sc", "1a", 0, 0, 0], ["Pd", "1b", 0.5, 0.5, 0], ["Pd", "2g", 0, 0.5, 0.6233], ["Ga", "1c", 0.5, 0.5, 0.5], ["Ga", "1d", 0, 0, 0.5], ["Ga", "2g", 0, 0.5, 0.8459]], "relaxed_in": "r²SCAN", "starting_structure": "a calculated one from the Alexandria database"}, "ground_state": {"method": "r²SCAN", "program": "dft", "energy_above_hull_meV_per_atom": 83, "magnetic_order": "none"}, "notes_on_the_results": {"notes": ["The plasma frequency is 4.47 eV in the ab plane and 1.83 along c, with a root mean square of 3.80. On their own k-mesh, these sums have 0.71 states per eV and atom at the Fermi level.", "The resistivity times λ is 11.1 × 10⁻¹⁶ Ω m² in the ab plane and 60.0 along c, with a harmonic mean of 15.2."]}, "run_times": {"this_property": ["r²SCAN single point with band energies (10 atoms, 256 k-points, bands at 50 k-points): 74 s on 4 vCPUs (Intel Xeon).", "r²SCAN single point with band energies, 2 runs (10 atoms, 256 k-points): 12 s (bands at 105 k-points) and 33 s (bands at 320 k-points) on 16 vCPUs (AMD EPYC).", "BoltzTraP2, band interpolation and Boltzmann transport, 2 runs (10 atoms, 9 bands): 4 s (50 irreducible k-points) and 4 s (105 irreducible k-points) on 4 vCPUs (Intel Xeon).", "Together these used 17 vCPU-minutes."]}}